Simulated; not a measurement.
{"formula": "CaLu2O4", "space_group": "Pnma", "property": "Raman spectrum", "method": {"name": "harmonic modes at Γ, from force constants, Born charges and Raman tensors by perturbation theory in r²SCAN, with Placzek's formula for a powder's areas at 532 nm and 300 K, off resonance", "program": "The DFT code, with our own scripts for the modes, their symmetries and their areas", "known_error": "In our tests on 40 insulators, half of 110 measured Raman lines were met within 1.4%, and nine in ten within 7%; the line of largest area was the one that is measured strongest in 8 of 10 crystals (whose spectra we took from memory), and no efficiency was set against a measured one."}, "notes": ["Strongest means of largest area. Widths aren't calculated, and a narrow line may stand taller.", "Only a few kinds of bond are examined in naming a mode's motion, so it may also stretch others.", "The remaining notes are on the crystal's structure and ground state.", "The gap in r²SCAN is typically 20 to 30% too narrow, by our tests."], "structure": {"cell": {"a": 9.692, "b": 3.285, "c": 11.549}, "sites": [["Ca", "4c", 0.2454, 0.25, 0.1489], ["Lu", "4c", 0.0769, 0.25, 0.8895], ["Lu", "4c", 0.0786, 0.25, 0.3876], ["O", "4c", 0.0781, 0.25, 0.5801], ["O", "4c", 0.2866, 0.25, 0.8185], ["O", "4c", 0.3685, 0.25, 0.5214], ["O", "4c", 0.491, 0.25, 0.2858]], "relaxed_in": "r²SCAN", "starting_structure": "a measured one from the Crystallography Open Database"}, "values": {"lines_allowed_by_symmetry": 42, "strongest_line_cm-1": 59, "strongest_line_percent_of_area": 17, "strongest_line_efficiency_1e-9_per_cm_per_sr": 30, "total_efficiency_1e-9_per_cm_per_sr": 180, "lines": [{"frequency_cm-1": 59, "symmetry": "Ag", "area_percent_of_strongest": 100, "kinetic_energy_and_motion": "Lu 84%"}, {"frequency_cm-1": 77, "symmetry": "B1g", "area_percent_of_strongest": 28, "kinetic_energy_and_motion": "Lu 94%"}, {"frequency_cm-1": 84, "symmetry": "B3g", "area_percent_of_strongest": 4, "kinetic_energy_and_motion": "Lu 97%"}, {"frequency_cm-1": 88, "symmetry": "B1g", "area_percent_of_strongest": 6, "kinetic_energy_and_motion": "Lu 65%, Ca 33%"}, {"frequency_cm-1": 93, "symmetry": "B2g", "area_percent_of_strongest": "<1", "kinetic_energy_and_motion": "Lu 84%"}, {"frequency_cm-1": 99, "symmetry": "B3g", "area_percent_of_strongest": 10, "kinetic_energy_and_motion": "Lu 94%"}, {"frequency_cm-1": 114, "symmetry": "B2g", "area_percent_of_strongest": "<1", "kinetic_energy_and_motion": "Lu 87%"}, {"frequency_cm-1": 115, "symmetry": "B3g", "area_percent_of_strongest": 2, "kinetic_energy_and_motion": "Ca 97%"}, {"frequency_cm-1": 119, "symmetry": "Ag", "area_percent_of_strongest": 29, "kinetic_energy_and_motion": "Ca 50%, Lu 26%, O 24%"}, {"frequency_cm-1": 124, "symmetry": "B1g", "area_percent_of_strongest": "<1", "kinetic_energy_and_motion": "Ca 65%, Lu 33%"}, {"frequency_cm-1": 138, "symmetry": "Ag", "area_percent_of_strongest": 3, "kinetic_energy_and_motion": "Lu 77%, Ca 18%"}, {"frequency_cm-1": 145, "symmetry": "Ag", "area_percent_of_strongest": 9, "kinetic_energy_and_motion": "Lu 61%, O 26%"}, {"frequency_cm-1": 161, "symmetry": "B2g", "area_percent_of_strongest": "<1", "kinetic_energy_and_motion": "O 61%, Lu 24%, Ca 15%"}, {"frequency_cm-1": 162, "symmetry": "Ag", "area_percent_of_strongest": 23, "kinetic_energy_and_motion": "Lu 85%"}, {"frequency_cm-1": 165, "symmetry": "B2g", "area_percent_of_strongest": "<1", "kinetic_energy_and_motion": "Lu 79%, O 21%"}, {"frequency_cm-1": 186, "symmetry": "B2g", "area_percent_of_strongest": 15, "kinetic_energy_and_motion": "Lu 86%"}, {"frequency_cm-1": 221, "symmetry": "Ag", "area_percent_of_strongest": 25, "kinetic_energy_and_motion": "Ca 45%, O 39%, Lu 16%"}, {"frequency_cm-1": 242, "symmetry": "B2g", "area_percent_of_strongest": "<1", "kinetic_energy_and_motion": "Ca 77%"}, {"frequency_cm-1": 243, "symmetry": "B2g", "area_percent_of_strongest": "<1", "kinetic_energy_and_motion": "Ca 79%"}, {"frequency_cm-1": 269, "symmetry": "Ag", "area_percent_of_strongest": 21, "kinetic_energy_and_motion": "Ca 44%, O 31%, Lu 25%"}, {"frequency_cm-1": 294, "symmetry": "B1g", "area_percent_of_strongest": 48, "kinetic_energy_and_motion": "O 95%; stretches Lu–O"}, {"frequency_cm-1": 303, "symmetry": "B3g", "area_percent_of_strongest": 5, "kinetic_energy_and_motion": "O 97%; stretches Lu–O"}, {"frequency_cm-1": 316, "symmetry": "Ag", "area_percent_of_strongest": 24, "kinetic_energy_and_motion": "O 64%, Lu 18%, Ca 18%"}, {"frequency_cm-1": 324, "symmetry": "B3g", "area_percent_of_strongest": 3, "kinetic_energy_and_motion": "O 99%; stretches Lu–O"}, {"frequency_cm-1": 328, "symmetry": "B1g", "area_percent_of_strongest": 3, "kinetic_energy_and_motion": "O 99%; stretches Lu–O"}, {"frequency_cm-1": 334, "symmetry": "B2g", "area_percent_of_strongest": "<1", "kinetic_energy_and_motion": "O 95%; stretches Lu–O"}, {"frequency_cm-1": 354, "symmetry": "Ag", "area_percent_of_strongest": 26, "kinetic_energy_and_motion": "O 98%; stretches Lu–O"}, {"frequency_cm-1": 372, "symmetry": "B3g", "area_percent_of_strongest": 4, "kinetic_energy_and_motion": "O 100%; stretches Lu–O"}, {"frequency_cm-1": 372, "symmetry": "B1g", "area_percent_of_strongest": 11, "kinetic_energy_and_motion": "O 100%; stretches Lu–O"}, {"frequency_cm-1": 379, "symmetry": "B2g", "area_percent_of_strongest": "<1", "kinetic_energy_and_motion": "O 98%; stretches Lu–O"}, {"frequency_cm-1": 411, "symmetry": "B2g", "area_percent_of_strongest": 1, "kinetic_energy_and_motion": "O 96%"}, {"frequency_cm-1": 413, "symmetry": "Ag", "area_percent_of_strongest": 13, "kinetic_energy_and_motion": "O 94%; stretches Lu–O"}, {"frequency_cm-1": 447, "symmetry": "Ag", "area_percent_of_strongest": 49, "kinetic_energy_and_motion": "O 98%; stretches Lu–O"}, {"frequency_cm-1": 457, "symmetry": "Ag", "area_percent_of_strongest": 15, "kinetic_energy_and_motion": "O 98%; stretches Lu–O"}, {"frequency_cm-1": 463, "symmetry": "B2g", "area_percent_of_strongest": 14, "kinetic_energy_and_motion": "O 98%; stretches Lu–O"}, {"frequency_cm-1": 465, "symmetry": "B3g", "area_percent_of_strongest": 41, "kinetic_energy_and_motion": "O 97%; stretches Lu–O"}, {"frequency_cm-1": 467, "symmetry": "B1g", "area_percent_of_strongest": 7, "kinetic_energy_and_motion": "O 97%; stretches Lu–O"}, {"frequency_cm-1": 496, "symmetry": "B2g", "area_percent_of_strongest": 3, "kinetic_energy_and_motion": "O 96%; stretches Lu–O"}, {"frequency_cm-1": 506, "symmetry": "Ag", "area_percent_of_strongest": 39, "kinetic_energy_and_motion": "O 99%; stretches Lu–O"}, {"frequency_cm-1": 588, "symmetry": "B2g", "area_percent_of_strongest": 2, "kinetic_energy_and_motion": "O 93%; stretches Lu–O"}, {"frequency_cm-1": 647, "symmetry": "Ag", "area_percent_of_strongest": 12, "kinetic_energy_and_motion": "O 98%; stretches Lu–O"}, {"frequency_cm-1": 663, "symmetry": "B2g", "area_percent_of_strongest": 2, "kinetic_energy_and_motion": "O 95%; stretches Lu–O"}], "optical_modes_by_where_symmetry_allows_them": {"Raman": "14Ag + 7B1g + 14B2g + 7B3g", "infrared": "13B1u + 6B2u + 13B3u", "neither Raman nor infrared": "7Au"}, "mean_electronic_permittivity": 4.0}, "ground_state": {"method": "r²SCAN", "program": "dft", "energy_above_hull_meV_per_atom": 32, "magnetic_order": "none"}, "notes_on_the_results": {"notes": ["In the vibration at 59 cm⁻¹, with the largest move of an atom taken as 0.1 Å, the first-order changes of length include 0.00 to +0.02 Å for Lu–O (2.14 to 2.30 Å long, and changing most at 2.27) and −0.06 to +0.07 Å for Ca–O (2.47 to 2.86 Å long, and changing most at 2.86).", "A separate calculation of its harmonic spectrum, by frozen waves, found no imaginary mode at its own wavevectors."]}, "run_times": {"this_property": ["r²SCAN DFPT Γ-point phonons, permittivity and Born charges with their ground state (28 atoms, 24 k-points, further k-points of its own for the field's response): 1.8 min on 16 vCPUs (AMD EPYC).", "r²SCAN DFPT Raman tensors and χ⁽²⁾ with their ground state (28 atoms, 20 k-points, 42-point k-mesh for the density and further k-points of its own for the field's response): 4.3 min on 16 vCPUs (AMD EPYC).", "Together these used 98 vCPU-minutes."]}}